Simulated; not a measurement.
{"material": "amorphous SiO₂/largely crystalline HfO₂ with an oxide layer of 50% Pr and 50% W", "family": "dipole layers between amorphous silica and largely crystalline hafnia", "design": {"dopant": "Pr", "codopant": "W", "share": 50}, "added_cations_1e14_per_cm2": {"Pr": 3.63, "W": 3.63}, "method": "Learned potentials made this structure. NEP89 quenched the two films, and PET-MAD relaxed them, and then, with every mass set to 25 u, melted the middle of the stack at 5000 K, held it at 3200 K for 4.5 ps, cooled it to 1400 K in 9 ps and then to 100 K, and relaxed it. r²SCAN in our DFT code at 500 eV (PAW, Γ point, dipole correction) then relaxed it for up to 12 steps, towards 0.12 eV/Å. Atoms tagged 0 stayed where the potentials put them, and those tagged 2 moved as one body. The undoped stacks' and crystalline oxides' values were calculated beforehand in our DFT code, with the same PAW files. A threshold shift is the vacuum step of a blank, which is the same stack with a layer of HfO₂, less this stack's. The learned potential is poor for open 4f shells, so it melted La in place of Pr, and only the DFT relaxation tells the two apart. There Pr is trivalent, with its 4f electrons held in the core, so their levels are left out of the gap.", "check_against_measurements": "This method missed its check: for six elements, differences between mean shifts were 0.32 V off, where 0.25 was allowed and predicting no change gives 0.44. That supports a large change's direction, and not its size. The other quantities are unchecked. No measured shift was compared for Pr. No measured shift was compared for W.", "limits": "There is no silicon channel, gate metal or fixed charge, and the layer was put at the interface by hand. The potentials have no explicit long-range electrostatics. PET-MAD's energies favour large dipoles more than r²SCAN's do, so it probably exaggerates differences between layers. The slab's free faces can set its gap. The melt's height is fixed by an assumed volume for each oxide, which the added thickness mostly repeats.", "note": "This is one small glass. Its step scatters from glass to glass by 0.6 to 1.2 V, depending on the layer, so only the mean of many is a prediction. A state's shares are as our DFT code divides it among the atoms, and another division would give other shares.", "caution": "Some of these results are doubtful; see the notes after them.", "zero_of_the_shifts": "The blank only adds HfO₂ to HfO₂, which should shift nothing, yet its vacuum step lies 0.26 ± 0.05 V from that of the stack with no layer, for an unknown cause. So the zero of these shifts is unsure by about that much, and those from the blank were mostly more negative than the measured ones.", "threshold_shift_of_all_cells_V": {"mean": -0.408, "standard_error": 0.081, "cells": 127, "mean_from_the_stack_with_no_layer": -0.145}, "r2SCAN": {"vacuum_step_hafnia_less_silica_eV": -0.405, "slab_gap_eV": 2.618, "highest_filled_state_shares": {"O": 0.96, "Si": 0.0, "Hf": 0.04, "Pr": 0.0, "W": 0.0}, "lowest_empty_state_shares": {"O": 0.39, "Si": 0.02, "Hf": 0.0, "Pr": 0.0, "W": 0.59}, "threshold_shift_V": -1.154, "largest_force_left_eV_per_angstrom": 0.07, "dopants": {"Pr": {"effective_coordination_number": 5.8, "oxygen_bond_angstrom": 2.438, "share_of_its_oxygens_on_Si": 0.18, "share_of_its_oxygens_on_Hf": 0.68}, "W": {"effective_coordination_number": 4.55, "oxygen_bond_angstrom": 1.825, "share_of_its_oxygens_on_Si": 0.28, "share_of_its_oxygens_on_Hf": 0.39}}, "Si_O_Si_bridges": 43, "oxygens_on_one_Si": 10, "O_O_bonds": 0}, "structure_from_the_learned_potentials": {"cell_angstrom": [10.5, 10.5, 30.0], "elements": "O O Si O O O O Si Si O O Si O O O Si O O Si Si Si O O Si O O O Si O O Si Si O O O O O Si Si O O O Si Si O O Si O O Si O O O O O O O O O Si O Si Si O O O O Si Si O O Si O Hf O Hf O Hf Hf O O Hf Hf O O O O Hf O O O O O O O Hf O Hf O Hf O Hf O O Hf O O Hf O O O Hf O Hf O O O O O Hf O O O Hf O O O O Hf Hf O Hf Hf Hf O O O Hf O O O O O Hf O O O Pr O O O O O O Pr O O W Pr O O O W W O O Pr O O W", "tags": "01110100010100111001001000001100110001001010111011101010000110101111011111221112112122221122211211111212211122222222111112111212122112122221122211111111111111111111111111", "positions_angstrom": [[2.293, 9.936, 7.146], [7.211, 0.063, 10.363], [4.772, 7.769, 11.882], [2.534, 5.512, 10.693], [10.026, 10.475, 7.352], [6.947, 6.353, 15.215], [7.614, 9.796, 6.043], [3.198, 8.731, 6.552], [0.568, 2.601, 8.619], [5.618, 9.258, 12.117], [9.346, 1.275, 5.255], [4.181, 9.952, 12.725], [1.461, 1.271, 8.627], [9.196, 4.045, 5.386], [5.884, 2.676, 11.587], [6.302, 6.481, 9.757], [5.161, 6.857, 13.139], [6.15, 9.936, 8.198], [1.002, 10.329, 8.046], [6.829, 4.007, 11.725], [3.392, 6.002, 7.428], [3.493, 7.612, 7.705], [6.523, 4.678, 13.155], [0.441, 7.893, 5.752], [5.853, 1.203, 6.237], [0.282, 7.858, 7.393], [1.754, 5.787, 7.495], [6.083, 5.442, 6.694], [7.262, 7.693, 10.283], [3.929, 10.018, 14.293], [0.398, 6.431, 8.204], [9.341, 2.633, 6.175], [6.588, 5.061, 10.505], [3.573, 3.096, 10.561], [2.081, 8.043, 5.48], [0.166, 2.857, 7.077], [4.703, 9.292, 6.07], [2.937, 4.284, 9.684], [6.062, 10.117, 6.582], [10.09, 9.16, 5.17], [1.056, 4.299, 19.254], [6.029, 2.026, 8.697], [3.057, 4.757, 15.076], [9.2, 10.286, 5.946], [1.069, 9.363, 9.439], [1.558, 3.771, 9.088], [0.638, 8.954, 10.964], [9.614, 5.577, 7.608], [7.81, 8.254, 13.01], [4.511, 1.953, 11.154], [9.904, 2.764, 9.751], [6.267, 6.156, 8.137], [2.202, 5.988, 14.498], [4.55, 5.86, 6.227], [3.386, 8.648, 12.085], [10.116, 6.56, 5.24], [7.469, 5.895, 5.92], [5.995, 3.833, 6.698], [8.076, 2.392, 7.155], [6.06, 0.532, 9.364], [4.668, 0.655, 10.186], [9.087, 5.544, 6.031], [9.901, 3.298, 11.312], [3.85, 4.76, 8.398], [1.046, 7.493, 11.752], [0.186, 4.731, 11.646], [4.891, 7.054, 10.441], [1.024, 5.998, 11.075], [6.465, 2.39, 7.18], [8.354, 3.525, 11.699], [0.226, 6.447, 9.743], [5.857, 5.766, 14.166], [7.916, 4.797, 18.967], [8.327, 0.506, 20.619], [4.646, 0.504, 22.82], [8.138, 1.765, 24.399], [2.494, 4.369, 16.556], [1.189, 5.699, 20.692], [1.356, 0.191, 17.57], [6.384, 2.916, 24.828], [2.802, 1.383, 16.595], [8.422, 5.637, 16.613], [9.884, 4.351, 23.297], [10.197, 1.698, 20.386], [4.645, 5.753, 22.814], [9.891, 0.475, 24.773], [1.134, 0.509, 22.816], [4.64, 7.013, 24.396], [9.757, 4.289, 17.28], [7.404, 0.696, 16.198], [9.893, 8.166, 24.826], [8.141, 8.481, 23.013], [4.643, 8.48, 23.008], [2.938, 9.922, 21.236], [5.308, 2.069, 14.833], [4.639, 1.766, 24.399], [6.535, 4.433, 21.224], [6.291, 3.468, 19.525], [6.448, 10.185, 21.138], [3.291, 1.446, 14.705], [6.332, 6.965, 20.651], [1.135, 1.766, 24.398], [9.859, 9.742, 21.217], [1.135, 3.233, 23.006], [1.137, 7.016, 24.393], [4.533, 7.296, 18.53], [8.316, 9.863, 19.029], [9.64, 8.509, 18.735], [6.394, 0.475, 24.771], [4.638, 3.227, 23.004], [2.887, 5.724, 24.758], [9.891, 9.603, 23.3], [8.134, 5.759, 22.816], [2.886, 4.346, 23.294], [8.135, 3.232, 23.008], [1.129, 5.756, 22.813], [1.344, 0.921, 14.376], [2.9, 4.596, 21.193], [8.345, 7.389, 17.574], [1.114, 0.266, 20.708], [0.2, 1.833, 17.588], [2.888, 8.163, 24.824], [3.888, 1.081, 12.425], [4.639, 0.328, 20.647], [9.726, 4.503, 21.076], [6.388, 5.724, 24.772], [4.763, 4.764, 19.136], [6.388, 8.165, 24.83], [4.444, 6.122, 20.561], [6.394, 9.599, 23.302], [8.146, 0.508, 22.817], [9.73, 3.371, 19.206], [8.02, 5.968, 20.687], [6.386, 4.35, 23.298], [4.85, 2.186, 20.163], [9.886, 2.917, 24.826], [2.888, 0.474, 24.766], [8.14, 7.013, 24.4], [2.887, 2.915, 24.824], [10.42, 9.202, 16.893], [7.888, 2.205, 19.568], [1.14, 8.483, 23.002], [9.884, 5.725, 24.768], [2.891, 9.599, 23.299], [9.969, 9.461, 14.251], [8.664, 0.096, 12.367], [0.881, 10.108, 12.035], [3.036, 3.24, 18.554], [2.73, 3.35, 14.261], [2.749, 8.986, 16.877], [0.916, 9.477, 19.167], [9.511, 8.75, 10.782], [5.723, 2.623, 17.585], [0.057, 2.168, 12.24], [1.082, 7.852, 15.032], [4.663, 5.067, 15.018], [9.727, 6.534, 15.46], [10.237, 0.598, 13.399], [0.397, 3.137, 15.681], [7.638, 3.665, 15.808], [2.635, 6.979, 20.349], [9.355, 1.667, 14.518], [6.584, 2.245, 16.069], [7.885, 9.14, 11.483], [4.756, 10.099, 18.723], [5.673, 8.739, 16.356], [8.02, 8.772, 15.538], [2.276, 1.107, 19.254], [9.81, 6.948, 20.083], [4.423, 8.755, 17.592]]}, "structure_after_r2SCAN": {"cell_angstrom": [10.5, 10.5, 30.0], "elements": "O O Si O O O O Si Si O O Si O O O Si O O Si Si Si O O Si O O O Si O O Si Si O O O O O Si Si O O O Si Si O O Si O O Si O O O O O O O O O Si O Si Si O O O O Si Si O O Si O Hf O Hf O Hf Hf O O Hf Hf O O O O Hf O O O O O O O Hf O Hf O Hf O Hf O O Hf O O Hf O O O Hf O Hf O O O O O Hf O O O Hf O O O O Hf Hf O Hf Hf Hf O O O Hf O O O O O Hf O O O Pr O O O O O O Pr O O W Pr O O O W W O O Pr O O W", "tags": "01110100010100111001001000001100110001001010111011101010000110101111011111221112112122221122211211111212211122222222111112111212122112122221122211111111111111111111111111", "positions_angstrom": [[2.293, 9.936, 7.146], [7.184, 0.084, 10.352], [4.737, 7.755, 11.776], [2.513, 5.533, 10.686], [10.026, 10.475, 7.352], [6.846, 6.317, 15.12], [7.614, 9.796, 6.043], [3.198, 8.731, 6.552], [0.568, 2.601, 8.619], [5.576, 9.246, 12.021], [9.346, 1.275, 5.255], [4.114, 9.929, 12.573], [1.461, 1.271, 8.627], [9.196, 4.045, 5.386], [5.874, 2.634, 11.508], [6.32, 6.445, 9.746], [5.099, 6.866, 13.052], [6.15, 9.936, 8.198], [1.002, 10.329, 8.046], [6.822, 3.963, 11.667], [3.392, 6.002, 7.428], [3.493, 7.612, 7.705], [6.46, 4.672, 13.056], [0.441, 7.893, 5.752], [5.853, 1.203, 6.237], [0.282, 7.858, 7.393], [1.754, 5.787, 7.495], [6.083, 5.442, 6.694], [7.258, 7.669, 10.27], [3.817, 9.972, 14.129], [0.398, 6.431, 8.204], [9.341, 2.633, 6.175], [6.625, 5.008, 10.435], [3.55, 3.12, 10.541], [2.081, 8.043, 5.48], [0.166, 2.857, 7.077], [4.703, 9.292, 6.07], [2.914, 4.306, 9.678], [6.062, 10.117, 6.582], [10.09, 9.16, 5.17], [1.027, 4.26, 18.937], [6.029, 2.026, 8.697], [2.946, 4.702, 14.772], [9.2, 10.286, 5.946], [1.082, 9.348, 9.411], [1.545, 3.789, 9.064], [0.618, 8.961, 10.93], [9.614, 5.577, 7.608], [7.787, 8.305, 12.976], [4.479, 1.951, 11.08], [9.929, 2.73, 9.781], [6.267, 6.156, 8.137], [2.098, 5.887, 14.103], [4.55, 5.86, 6.227], [3.346, 8.639, 11.881], [10.116, 6.56, 5.24], [7.469, 5.895, 5.92], [5.995, 3.833, 6.698], [8.076, 2.392, 7.155], [6.039, 0.535, 9.352], [4.612, 0.656, 10.097], [9.087, 5.544, 6.031], [9.909, 3.286, 11.335], [3.85, 4.76, 8.398], [0.996, 7.516, 11.763], [0.15, 4.748, 11.633], [4.886, 6.993, 10.366], [1.007, 6.013, 11.098], [6.465, 2.39, 7.18], [8.349, 3.482, 11.704], [0.238, 6.458, 9.741], [5.774, 5.749, 14.057], [7.818, 4.821, 18.584], [8.269, 0.512, 20.229], [4.606, 0.49, 22.44], [8.098, 1.752, 24.019], [2.322, 4.337, 16.233], [1.137, 5.696, 20.328], [1.339, 0.23, 17.189], [6.344, 2.903, 24.448], [2.98, 1.34, 16.452], [8.316, 5.612, 16.476], [9.844, 4.338, 22.917], [10.128, 1.669, 20.045], [4.605, 5.74, 22.435], [9.851, 0.462, 24.393], [1.094, 0.496, 22.436], [4.6, 7.0, 24.016], [9.719, 4.286, 17.023], [7.317, 0.627, 15.99], [9.853, 8.153, 24.446], [8.101, 8.468, 22.633], [4.602, 8.467, 22.628], [2.9, 9.909, 20.865], [5.294, 2.019, 14.531], [4.598, 1.752, 24.019], [6.511, 4.416, 20.854], [6.228, 3.46, 19.166], [6.404, 10.175, 20.752], [3.263, 1.416, 14.548], [6.279, 6.955, 20.292], [1.095, 1.753, 24.018], [9.803, 9.685, 20.78], [1.095, 3.22, 22.626], [1.097, 7.003, 24.013], [4.467, 7.265, 18.167], [8.276, 9.907, 18.624], [9.645, 8.553, 18.542], [6.354, 0.462, 24.391], [4.598, 3.214, 22.624], [2.847, 5.71, 24.378], [9.85, 9.59, 22.92], [8.093, 5.746, 22.436], [2.846, 4.333, 22.914], [8.095, 3.219, 22.628], [1.089, 5.743, 22.433], [1.259, 0.848, 14.499], [2.88, 4.591, 20.816], [8.32, 7.375, 17.434], [1.085, 0.264, 20.339], [0.203, 1.852, 17.216], [2.848, 8.15, 24.444], [3.818, 1.054, 12.299], [4.595, 0.319, 20.282], [9.658, 4.47, 20.706], [6.348, 5.71, 24.392], [4.72, 4.757, 18.769], [6.348, 8.152, 24.45], [4.382, 6.105, 20.197], [6.353, 9.586, 22.922], [8.106, 0.495, 22.438], [9.7, 3.345, 18.892], [7.958, 5.968, 20.323], [6.346, 4.337, 22.919], [4.805, 2.175, 19.8], [9.845, 2.904, 24.446], [2.848, 0.461, 24.386], [8.099, 7.0, 24.02], [2.847, 2.902, 24.444], [10.328, 9.152, 16.635], [7.838, 2.211, 19.189], [1.1, 8.47, 22.622], [9.844, 5.712, 24.388], [2.851, 9.586, 22.919], [9.965, 9.365, 14.073], [8.675, 0.116, 12.268], [0.882, 10.162, 11.95], [2.988, 3.235, 18.224], [2.676, 3.271, 13.987], [2.655, 8.899, 16.503], [0.945, 9.5, 18.787], [9.499, 8.756, 10.724], [5.649, 2.637, 17.242], [0.098, 2.235, 12.332], [1.001, 7.746, 14.895], [4.548, 5.035, 14.844], [9.648, 6.489, 15.292], [10.219, 0.529, 13.357], [0.254, 3.225, 15.328], [7.659, 3.603, 15.532], [2.576, 6.974, 19.98], [9.23, 1.538, 14.423], [6.564, 2.201, 15.78], [7.872, 9.145, 11.438], [4.652, 10.062, 18.369], [5.625, 8.729, 16.032], [8.02, 8.765, 15.499], [2.202, 1.149, 18.933], [9.811, 6.914, 19.802], [4.341, 8.721, 17.23]]}, "notes_on_the_results": {"known_limit": "Where our DFT code holds a lanthanide's 4f shell in the core, it uses pslibrary's PAW files with an added f projector. That projector was set by agreement with VASP, so a repeat in VASP isn't wholly independent. "}, "run_times": ["melt and quench of 2 cells with the learned potential PET-MAD, 64 runs (170 atoms): 2,576 to 5,684 s each on 4 vCPUs (AMD EPYC, Intel Xeon).", "r²SCAN relaxation in our DFT code, 128 runs (170 atoms): 158 to 1,750 s each on 16 vCPUs (AMD EPYC, Intel Xeon).", "HSE06 single point in our DFT code, 4 runs (170 atoms): 580 to 999 s each on 16 vCPUs (AMD EPYC, Intel Xeon)."]}